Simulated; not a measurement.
{"formula": "Ba4As2O", "space_group": "I4mm", "property": "Pockels effect", "method": {"name": "r²SCAN perturbation theory for χ⁽²⁾, the Raman tensors and the Born charges, and r²SCAN+rVV10 finite displacements for the vibrations at Γ, in a clamped cell at 0 K and at low optical frequency", "program": "The DFT code, with our own scripts for combining those by Veithen, Gonze and Ghosez's formula", "known_error": "In our tests on three crystals whose gaps in r²SCAN are under 1.5 eV, CdSe's r was 0.9 times the measured one, GaAs's 1.4 times, and CuCl's had the wrong sign."}, "notes": ["r is in Voigt's notation, with x, y and z along a, b and c. Symmetry gives the entries that aren't listed, and all change sign in the inverted crystal.", "Each largest value is over all polarisations of the light and directions of the field. The field's sense, which isn't given, is the one that makes r positive, and its parts' signs follow that.", "A field E changes the refractive index n by −n³rE/2."], "caution": "The crystal's structure or ground state is in some doubt; see the notes after the results.", "structure": {"cell": {"a": 5.103, "c": 17.462}, "sites": [["Ba", "2a", 0, 0, 0], ["Ba", "2a", 0, 0, 0.354], ["Ba", "4b", 0, 0.5, 0.1724], ["As", "2a", 0, 0, 0.5366], ["As", "2a", 0, 0, 0.8075], ["O", "2a", 0, 0, 0.1531]], "relaxed_in": "r²SCAN+rVV10", "starting_structure": "a guess, made by putting other elements into another crystal's structure, and relaxing or resizing it with learned potentials"}, "values": {"largest_r_pm_per_V": 8.63, "largest_n3r_pm_per_V": 180, "largest_n3r_over_the_permittivity_along_the_field_pm_per_V": 5.72, "of_the_largest_r": {"light_polarised": "at θ = 42° from z, at any φ", "field": "at θ = 79° from z and at the light's φ plus 180°", "electrons_part_pm_per_V": 1.4, "ions_part_pm_per_V": 7.24, "clamped_permittivity_along_the_field": 42.2, "vibrations_that_give_most": [{"frequency_cm-1": 34, "part_pm_per_V": 4.21, "kinetic_energy": "86% on Ba and 14% on As"}, {"frequency_cm-1": 77, "part_pm_per_V": 2.69, "kinetic_energy": "66% on As and 34% on Ba"}]}, "of_the_largest_n3r_over_the_permittivity": {"light_polarised": "along c", "field": "along c", "refractive_index": 2.728, "r_pm_per_V": 5.63, "electrons_part_pm_per_V": 2.24, "ions_part_pm_per_V": 3.4, "clamped_permittivity_along_the_field": 20.0, "vibrations_that_give_most": [{"frequency_cm-1": 215, "part_pm_per_V": 1.48, "kinetic_energy": "86% on O and 10% on Ba"}, {"frequency_cm-1": 116, "part_pm_per_V": 0.82, "kinetic_energy": "73% on Ba and 27% on As"}]}, "r_pm_per_V": {"r51": 8.51, "r33": -5.63, "r13": 3.17}, "electrons_parts_pm_per_V": {"r51": 1.3, "r33": -2.24, "r13": 1.25}, "ions_parts_pm_per_V": {"r51": 7.21, "r33": -3.4, "r13": 1.92}, "refractive_indices_for_light_polarised": {"across c": 2.783, "along c": 2.728}}, "ground_state": {"method": "r²SCAN+rVV10", "program": "dft", "energy_above_hull_meV_per_atom": 0, "magnetic_order": "none"}, "notes_on_the_results": {"notes": ["The electrons' response keeps r²SCAN's own gap, which is about 1.0 eV on its k-mesh, though a mesh can miss the band edges. The cell is clamped, as above its acoustic resonances, so the part that a piezoelectric strain adds is left out.", "The product n³r is largest for about the same light and field as r.", "The remaining notes are on the crystal's structure and ground state.", "At its size, the gap in r²SCAN+rVV10 is typically 20 to 40% too narrow, by our tests, and can be under half the real one."]}, "run_times": {"this_property": ["r²SCAN DFPT Raman tensors and χ⁽²⁾ with their ground state (7 atoms, 5×5×5 k-mesh, 12×12×12 k-mesh for the density and further k-points of its own for the field's response): 3.6 min on 16 vCPUs (AMD EPYC).", "r²SCAN+rVV10 finite-difference Γ-point phonons with their ground state, 2 runs (7 atoms): 44 s (100 k-points) and 92 s (392 k-points) on 16 vCPUs (AMD EPYC).", "r²SCAN DFPT permittivity and Born charges with their ground state (7 atoms, 100 k-points, further k-points of its own for the field's response): 31 s on 16 vCPUs (AMD EPYC).", "Together these used 1.7 vCPU-hours."]}}